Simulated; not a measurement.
{"formula": "W3Te2Se4", "space_group": "P-6m2", "property": "self-trapping of a carrier as a small polaron", "of": {"carrier": "electron"}, "method": {"name": "r²SCAN+rVV10 supercell at one k-point, searched from several distortions in PBEsol, with the carrier's self-interaction avoided by taking its energy from an orbital of the distorted, neutral cell and its forces from a run with a twentieth of it", "program": "VASP 6.6.1, with our DFT code for the permittivities", "known_error": "In 34 cases in oxides and halides, of which only three were free holes, it agreed with measurement on whether a carrier traps itself."}, "notes": ["A starting distortion around a single atom was calculated for W, and for no other element.", "Only a few of the crystal's bonds and sites were distorted, so a trap elsewhere isn't ruled out.", "The values leave out spin–orbit coupling.", "The remaining notes are on the crystal's structure and ground state.", "Without spin–orbit coupling, a narrow gap in r²SCAN+rVV10 of a compound of Sb, Te, Hg or Tl can be too wide as well as too narrow.", "With spin–orbit coupling a gap in r²SCAN+rVV10 is usually too narrow, so it needn't be nearer the real one than the gap without."], "values": {"trapping_energy_eV": 0.0}, "structure": {"cell": {"a": 3.373, "c": 20.91}, "sites": [["W", "1a", 0, 0, 0], ["W", "2h", "1/3", "2/3", 0.3295], ["Te", "2h", "1/3", "2/3", 0.0893], ["Se", "2g", 0, 0, 0.251], ["Se", "2g", 0, 0, 0.4079]], "relaxed_in": "r²SCAN+rVV10", "starting_structure": "a calculated one from the Alexandria database"}, "ground_state": {"method": "r²SCAN+rVV10", "program": "our DFT code", "energy_above_hull_meV_per_atom": 50, "magnetic_order": "none"}, "notes_on_the_results": {"notes": ["The supercell has 81 atoms, and its images lie 10.1 Å apart. In that cell, at one mean-value k-point, away from Γ, VASP relaxed three starting distortions with PBEsol, in which none bound the electron, and then the likeliest of them with r²SCAN+rVV10. In r²SCAN+rVV10, at that k-point, the undistorted cell's lowest empty orbital is 96% on W, counting only what lies within spheres about the atoms, which would miss much of it if it is s-like.", "No self-trapped electron was found. From the likeliest starting structure it spread too far to count as localised in both functionals, even when the forces that it exerts on the atoms were artificially increased. So the trapping energy is given as 0. A large polaron, wider than the cell, isn't ruled out."]}, "run_times": {"this_property": ["Our DFT code, r²SCAN single point, 2 runs (9 atoms): 12 s (98 k-points) and 16 s (242 k-points) on 4 vCPUs (AMD EPYC).", "Our DFT code, r²SCAN single point with band energies, 2 runs (9 atoms, 98 k-points): 12 s (bands at 6 k-points) and 16 s (bands at 39 k-points) on 4 vCPUs (AMD EPYC).", "Our DFT code, r²SCAN DFPT Γ-point phonons, permittivity and Born charges with their ground state (9 atoms, 242 k-points, further k-points of its own for the field's response): 75 s on 16 vCPUs (AMD EPYC)."]}}